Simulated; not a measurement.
{"formula": "CaNi5Sb3", "space_group": "Cmcm", "property": "plasma frequency and Fermi velocity", "method": {"name": "r²SCAN", "program": "The DFT code and BoltzTraP2 26.3.1", "known_error": "In our tests on 28 metals, its plasma frequencies missed the measured ones by 13% in the median and were mostly too high, most of all in the magnets Fe and FeSn, at 1.7 and 2.6 times the measured."}, "notes": ["BoltzTraP2 interpolated the bands from 816 irreducible k-points. The sums over the Fermi surface are at 300 K, without spin–orbit coupling. The plasma frequency is Drude's, unscreened. All electrons are taken to have one mean free path λ, which isn't calculated. Correlations that make electrons heavier are left out."], "values": {"plasma_frequency_eV": 2.77, "rms_fermi_velocity_1e5_m_per_s": 3.13, "resistivity_times_mean_free_path_1e-16_ohm_m2": 21.4, "lowest_plasma_frequency_eV": 2.37, "highest_plasma_frequency_eV": 3.11, "resistivity_times_mean_free_path_along_best_axis_1e-16_ohm_m2": 17.7, "resistivity_times_mean_free_path_along_worst_axis_1e-16_ohm_m2": 28.6}, "structure": {"cell": {"a": 3.96, "b": 12.837, "c": 12.256}, "sites": [["Ca", "4c", 0, 0.1821, 0.25], ["Ni", "4a", 0, 0, 0], ["Ni", "8f", 0, 0.1854, 0.5675], ["Ni", "8f", 0, 0.455, 0.1425], ["Sb", "4c", 0, 0.8975, 0.25], ["Sb", "8f", 0, 0.3745, 0.5468]], "relaxed_in": "r²SCAN", "starting_structure": "a calculated one from the Alexandria database"}, "ground_state": {"method": "r²SCAN", "program": "dft", "energy_above_hull_meV_per_atom": 29, "magnetic_order": "none"}, "notes_on_the_results": {"notes": ["The plasma frequency is 3.11 eV along a, 2.76 along c and 2.37 along b, with a root mean square of 2.77. On their own k-mesh, these sums have 0.52 states per eV and atom at the Fermi level.", "The resistivity times λ is 17.7 × 10⁻¹⁶ Ω m² along a, 20.5 along c and 28.6 along b, with a harmonic mean of 21.4."]}, "run_times": {"this_property": ["r²SCAN single point with band energies, 8 runs (18 atoms, 180 k-points): from 16 s (bands at 66 k-points) to 2.4 min (bands at 320 k-points) on 16 vCPUs, summing to 7.5 min.", "BoltzTraP2, band interpolation and Boltzmann transport, 4 runs (18 atoms, 10 bands): from 3 s (66 irreducible k-points) to 7 s (816 irreducible k-points) on 4 vCPUs (AMD EPYC), summing to 17 s.", "Together these used 2.0 vCPU-hours."]}}